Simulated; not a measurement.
{"formula": "IrCuAu", "space_group": "P4/nmm", "property": "Mössbauer parameters", "of": {"nucleus": "197Au"}, "method": {"name": "r²SCAN", "program": "dft", "known_error": "Those of linear gold(I) were 11 to 38% too small, and those of square-planar gold(III) up to 1.9 mm/s off, most of all where the measured one is near zero."}, "notes": ["Spin–orbit coupling is left out, which can move the gradients at and beside Ir and Au. In our tests it moved some heavy elements' by next to nothing, and Bi's in Bi₂Se₃ by over half."], "values": {"sites": {"Au": {"isomer_shift_mm_per_s": null, "quadrupole_splitting_mm_per_s": 0.87, "Vzz_1e21_V_per_m2": 8.23, "asymmetry": 0, "Vzz_axis": "along c"}}}, "structure": {"origin_choice": 2, "cell": {"a": 2.753, "c": 11.478}, "sites": [["Ir", "2c", 0.25, 0.25, 0.0775], ["Cu", "2c", 0.25, 0.25, 0.7651], ["Au", "2c", 0.25, 0.25, 0.3999]], "relaxed_in": "r²SCAN", "starting_structure": "a calculated one from the Alexandria database"}, "ground_state": {"method": "r²SCAN", "program": "dft", "energy_above_hull_meV_per_atom": 63, "magnetic_order": "none"}, "notes_on_the_results": {"notes": ["The parameters are for atoms at rest. Velocities are for the γ ray of 77.3 keV. The splitting has the sign of eQVzz, for the ground level's tabulated quadrupole moment Q of +547 mb (Stone, IAEA, INDC(NDS)-0833, 2021).", "At Au the isomer shift comes out as +0.70 mm/s.", "By Löwdin's projections in the DFT code, Au's d orbitals hold 9.76 electrons, and dxy + dx²−y² − (dxz + dyz)/2 − dz² is −0.02, with z along the axis of Vzz. These counts move charge from anions to cations, so they compare only between sites with like neighbours, and to about 0.03 electron. A positive imbalance makes Vzz more positive, but uneven p orbitals, which aren't counted, often outweigh it.", "The isomer shift is against a source in Pt, from the density at the nucleus by a straight line that is fitted to the measured shifts of 12 sites. It misses those by nearly a fifth of their range, so the shift isn't given as a value."]}, "run_times": {"this_property": ["r²SCAN single point with electric field gradients (6 atoms, 4,410 k-points): 36 s on 4 vCPUs (Intel Xeon).", "r²SCAN single point with electric field gradients on a coarser k-mesh as a check (6 atoms, 2,048 k-points): 12 s on 4 vCPUs (Intel Xeon).", "r²SCAN single point (6 atoms, 972 k-points): 25 s on 4 vCPUs (AMD EPYC).", "Together these used 4.9 vCPU-minutes."]}}